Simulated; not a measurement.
{"material": "amorphous Zr₇₂Si₂₈ oxide", "nominal_atomic_percent": {"O": 66.67, "Si": 9.33, "Zr": 24.0}, "how_its_cells_were_made": "The learned potential PET-MAD-S 1.6 cooled 6 melts of about 100 atoms (starting temperature 3600 to 4200 K) at 80 to 93 K/ps, with its pressure corrected to DFT's, to 45% of their starting temperature, and then to 300 K in a few ps. VASP, in r²SCAN+rVV10 without spin, then relaxed each glass's atoms and volume at 0 K. Springs kept the hot anions from pairing. So fast a quench leaves more disorder than a real glass has, and the composition may really crystallise or unmix.", "cell": "Number 1 of 6. One cell's values scatter about the glass's.", "atoms_in_the_cell": {"O": 66, "Si": 9, "Zr": 24}, "structure": {"method": "A learned potential's quench, last relaxed in r²SCAN+rVV10 by our DFT code.", "cubic_cell_side_angstrom": 10.756, "positions_angstrom": {"O": [[1.95, 1.89, 6.64], [9.76, 9.61, 4.05], [2.67, 10.42, 7.64], [0.6, 4.06, 5.95], [7.49, 9.65, 10.13], [1.09, 7.0, 9.39], [9.15, 1.14, 2.83], [0.54, 9.51, 9.85], [6.75, 3.78, 10.12], [9.67, 3.89, 8.22], [6.78, 5.13, 4.9], [6.4, 10.01, 5.47], [7.75, 2.8, 7.12], [5.42, 7.73, 1.95], [3.21, 7.92, 7.34], [3.94, 3.26, 7.17], [3.51, 3.91, 10.69], [0.54, 0.92, 4.54], [3.43, 5.27, 5.91], [5.08, 7.7, 5.66], [9.69, 9.26, 1.27], [3.43, 8.44, 3.57], [6.67, 2.41, 4.72], [6.61, 1.25, 0.55], [7.67, 0.29, 8.02], [1.12, 0.07, 1.28], [8.62, 5.57, 9.85], [6.48, 8.19, 7.89], [3.94, 10.02, 5.37], [5.84, 5.24, 7.38], [3.3, 1.45, 1.51], [9.54, 0.72, 10.45], [9.19, 3.17, 0.33], [8.95, 0.97, 5.51], [3.22, 1.77, 4.3], [9.58, 6.89, 4.27], [0.34, 6.98, 6.97], [4.13, 5.92, 3.43], [1.54, 8.91, 5.59], [6.4, 7.23, 10.19], [1.85, 1.55, 9.89], [4.91, 2.97, 2.56], [4.65, 1.84, 9.72], [5.76, 5.35, 1.06], [8.07, 6.55, 1.81], [6.95, 7.59, 4.04], [8.41, 8.41, 6.23], [7.32, 9.67, 2.51], [5.0, 0.26, 3.03], [9.05, 3.78, 4.81], [3.51, 5.53, 8.49], [1.83, 5.31, 1.43], [7.34, 4.09, 2.73], [1.54, 6.51, 4.07], [10.27, 1.41, 8.09], [0.72, 4.47, 9.64], [1.36, 8.22, 1.39], [0.97, 2.71, 1.16], [4.83, 9.75, 9.23], [8.94, 8.03, 9.0], [10.25, 4.7, 2.35], [10.63, 9.64, 7.31], [8.43, 5.88, 7.23], [1.51, 3.82, 3.56], [3.72, 6.89, 0.3], [5.16, 0.79, 7.4]], "Si": [[7.47, 3.74, 4.32], [9.79, 0.49, 4.16], [4.27, 4.87, 7.28], [5.33, 6.89, 0.57], [0.98, 4.08, 2.04], [7.34, 8.21, 9.31], [1.88, 1.38, 0.77], [4.15, 1.61, 2.94], [0.49, 9.41, 0.74]], "Zr": [[10.23, 8.34, 5.67], [2.48, 3.42, 5.4], [2.74, 7.06, 2.28], [7.51, 4.39, 8.32], [5.15, 3.11, 0.53], [9.81, 2.66, 6.57], [6.89, 1.03, 6.17], [3.3, 1.52, 8.27], [1.44, 8.57, 8.11], [7.06, 7.01, 6.15], [5.43, 9.25, 3.83], [8.22, 0.31, 1.27], [9.41, 10.28, 8.83], [6.12, 0.41, 9.43], [8.12, 4.72, 0.84], [3.05, 7.35, 5.3], [10.51, 2.62, 9.79], [6.05, 5.92, 3.1], [10.18, 6.01, 8.62], [2.42, 5.47, 10.1], [10.64, 5.19, 4.32], [8.61, 8.16, 2.79], [4.75, 9.32, 7.19], [2.17, 0.1, 5.55]]}}, "density": {"method": "The volume that VASP's r²SCAN+rVV10 gave after the learned potential's quench.", "known_error": "It was 4% from the measured density (root mean square) in 45 oxide glasses and dense films.", "g_per_cm3": 4.67}, "thermal_conductivity": {"method": "Calculated by the harmonic theory of Allen and Feldman, in r²SCAN+rVV10 without spin, by our plane-wave PAW DFT code. That relaxed the cell's atoms again at its volume, to 0.003 eV/Å, and found its force constants by perturbation theory, at 500 eV and Γ. They were interpolated to 4×4×4 wavevectors, with the long-ranged forces of the Born charges. A mode's diffusivity sums its couplings to the others by the heat flux, and we gave that sum's delta function a Gaussian's standard deviation of 1.2 meV, which is four spacings of the lower half of the modes. The modes have Bose–Einstein statistics, and the structure is frozen at every temperature. Anharmonicity, the long free paths of sound waves, any electrons' heat and a film's interfaces are left out.", "known_error": "It usually reads low, and it failed its check on films. For about 55 bulk oxide glasses at room temperature, it gave a median 0.8 of the measured value, and 0.65 to 1.1 for eight in ten. About a quarter of those were measured as diffusivities, which we multiplied by our own heat capacities. For 19 oxide and nitride films the median was 0.8 too, but that range was 0.5 to 1.6, and it predicted the changes between one laboratory's films no better than assuming none. In–Zn and In–Ga–Zn oxides read 0.45 to 0.75, and no oxide of Hf or Zr could be checked. Other temperatures are nearly unchecked, and the cold values can be much lower still, as Si₃N₄'s was at 100 K.", "at_300_k_w_per_m_k": 0.919, "along_x_y_and_z_at_300_k_w_per_m_k": [0.928, 0.926, 0.904], "by_temperature_w_per_m_k": {"100 K": 0.452, "150 K": 0.636, "200 K": 0.765, "250 K": 0.855, "300 K": 0.919, "400 K": 1.0, "500 K": 1.05, "600 K": 1.07}}, "dielectric_response": {"method": "Perturbation theory in r²SCAN+rVV10 by our DFT code, on a shifted 2×2×2 mesh, with the ions' part from the harmonic modes at Γ. One soft mode can dominate that part in a cell.", "known_error": "These weren't themselves checked against measurements. In 356 oxide cells both constants were a median 2% above those of a method in VASP, whose static constant erred by about 25% against measured oxides. That one was 1.6 to 1.8 times too high for five of nine films with much La or Zr, and only 0.4 to 0.6 of the four highest measured constants, those of Nb₂O₅, SrTa₂O₆, LaLuO₃ and a bismuth borate.", "electronic_dielectric_constant": 4.0, "static_dielectric_constant": 18.0, "mean_born_charges_e": {"O": -2.33, "Si": 3.66, "Zr": 5.03}}, "run_times": ["r²SCAN+rVV10 relaxation, perturbation theory with a field and Allen–Feldman sums in our DFT code (99 atoms): 590 s on 16 vCPUs (AMD EPYC)."]}